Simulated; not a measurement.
{"formula": "LiAgCuF6", "space_group": "C2/c", "property": "band gap", "method": {"name": "HSE06, without phonons or spin–orbit coupling", "program": "dft", "known_error": "In our tests on 44 magnetic insulators of 3d metals, HSE06 missed the measured gap, mostly an edge of absorption, by 0.7 eV on average, and was usually too wide."}, "notes": ["Whether the gap is direct is judged in the zone of the magnetic cell, which is twice as large as the crystal's primitive cell and folds its bands.", "Excitations within a partly filled d shell can absorb light far below this gap.", "The remaining notes are on the crystal's structure and ground state.", "r²SCAN can choose the wrong magnetic order, or give one to a crystal that really has none."], "caution": "The crystal's structure or ground state is in some doubt; see the notes after the results.", "values": {"band_gap_eV": 2.66, "gap_type": "indirect, but nearly direct", "least_direct_gap_eV": 2.67}, "structure": {"cell": {"a": 4.962, "b": 8.876, "c": 9.473, "beta": 91.65}, "sites": [["Li", "4e", 0, 0.3169, 0.25], ["Ag", "4a", 0, 0, 0], ["Cu", "4e", 0, 0.6495, 0.25], ["F", "8f", 0.1584, 0.4911, 0.3615], ["F", "8f", 0.1773, 0.2045, 0.8578], ["F", "8f", 0.1932, 0.1521, 0.3663]], "relaxed_in": "r²SCAN", "starting_structure": "a calculated one from the Alexandria database"}, "ground_state": {"method": "r²SCAN", "program": "dft", "energy_above_hull_meV_per_atom": 0, "band_gap_eV": 0.83, "magnetic_order": "antiferromagnetic", "kind_of_order_is_decided_in_this_method": false}, "notes_on_the_results": {"notes": ["The remaining notes are on the crystal's structure and ground state.", "The crystal's relaxation began in space group P-31c with 18 atoms in the primitive cell, and didn't keep that symmetry.", "The magnetic order is undecided, since the states that were compared may fill their orbitals differently.", "Against the structure on which the magnetic orders were first compared, the lowest one's relaxation strains the crystal by up to 2.2% and shifts atoms by up to 0.23 Å."]}, "run_times": {"this_property": ["HSE06 single point with band energies (36 atoms, 20 k-points, bands at 9 k-points, spin-polarised): 86 s on 16 vCPUs (AMD EPYC)."]}}